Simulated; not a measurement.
{"formula": "KDyP4O12", "space_group": "C2/c", "property": "large polarons", "method": {"name": "r²SCAN, by Fröhlich's model and Feynman's solution of it, from the band masses, the Born charges and the vibrations at Γ", "program": "our DFT code", "known_error": "In our tests on six simple semiconductors and halides, the electrons' coupling lay within 20% of the value that follows from measurements in five (listed by Devreese, arXiv:cond-mat/0004497) and was half of it in CuCl (whose measured phonon we took from memory), and holes, edges of d or f bands and compounds of Pb, Bi or Po weren't tested; none of those tests used our PAW files with 4f in the core."}, "notes": ["With 4f held in the core, the band edges are those of the other electrons, and the real crystal may have a 4f level between them.", "Masses are in electron masses, at the polar phonons' energy from each band edge, and α is the Fröhlich coupling. The model leaves out short-range forces, which can trap a carrier whatever its α.", "Here k is in the reciprocal vectors of the cell that is given.", "The remaining notes are on the crystal's structure and ground state.", "Dy is calculated as trivalent, with its 4f electrons held in the core, so their moment and levels are left out. Its PAW file is pslibrary's, regenerated with an added f projector that was set by agreement with VASP.", "The gap in r²SCAN is usually too narrow, but the 4f levels that are left out, above all Pr's and Tb's, can really lie inside a wide gap, and make the real one narrower still."], "caution": "Some of these results are doubtful; see the notes after them.", "values": {"electron_frohlich_coupling": null, "electron_polaron_binding_meV": null, "electron_polaron_mass_m_e": null, "hole_frohlich_coupling": null, "hole_polaron_binding_meV": null, "hole_polaron_mass_m_e": null, "mean_longitudinal_polar_phonon_meV": null}, "structure": {"cell": {"a": 7.808, "b": 12.318, "c": 10.427, "beta": 111.04}, "sites": [["K", "4e", 0, 0.1838, 0.25], ["Dy", "4e", 0, 0.8808, 0.25], ["P", "8f", 0.0427, 0.3283, 0.9976], ["P", "8f", 0.2193, 0.4767, 0.4396], ["O", "8f", 0.0567, 0.2418, 0.601], ["O", "8f", 0.068, 0.4288, 0.9105], ["O", "8f", 0.0982, 0.3707, 0.4324], ["O", "8f", 0.1455, 0.0107, 0.4177], ["O", "8f", 0.2132, 0.3, 0.1146], ["O", "8f", 0.2195, 0.0284, 0.6789]], "relaxed_in": "r²SCAN", "starting_structure": "a measured one from the Crystallography Open Database"}, "ground_state": {"method": "r²SCAN", "program": "our DFT code", "energy_above_hull_meV_per_atom": 0, "magnetic_order_without_4f_moments": "none"}, "notes_on_the_results": {"notes": ["A polar vibration is so soft that the coupling depends on small errors in the forces. The lowest polar one lies at 16 cm⁻¹, and its kinetic energy is 71% K and 18% O. Adding (2.5 meV)² to the square of each vibration's energy changes the coupling by more than our limit of 8%.", "ε∞ is 2.60 and ε₀ is too large to be sure of, and 1/ε∞ − 1/ε₀, as a mean over directions, is 0.299. The longitudinal polar modes that screen most lie between 3 and 160 meV. One mean stands for them only roughly. Of all this, only ε∞ counts as a value.", "Electrons, at Γ: the conductivity mass is 0.51, and α uses ⟨√m⟩² = 0.51. Summed over the polar modes, α is 5.96, and with a mean phonon of 28 meV the length √(ħ/2mω) is 16.2 Å. The polaron is bound by 189 meV, and its mass is 3.4. The polaron's binding and mass are unsure, since so strongly coupled a carrier may well trap itself and hop, which a large polaron's model doesn't describe. None of these numbers for the electrons counts as a value, since they rest on that soft vibration.", "Holes, at Γ: the conductivity mass is 3.6, and α uses ⟨√m⟩² = 6.4. Summed over the polar modes, α is 21.70, and with a mean phonon of 28 meV the length √(ħ/2mω) is 4.6 Å. The polaron is bound by 1470 meV, and its mass is 45000. With the band's anisotropy, the coupling is taken to add to the polaron's mass as α = 28.48 would in a round band. By direction and band, the masses run from about 1.9 to 24 or more, so one mass stands for them only roughly. The polaron's binding and mass are unsure, since so strongly coupled a carrier may well trap itself and hop, which a large polaron's model doesn't describe. None of these numbers for the holes counts as a value, since they rest on that soft vibration, and since in r²SCAN another valley at the zone-boundary point k = (0.5, 0.5, 0), or a flat stretch of the band, lies within 0.05 eV of their edge, and the model leaves that out.", "The lowest vibration at Γ, at 16 cm⁻¹, is too near zero to tell whether the crystal would distort."]}, "run_times": {"this_property": ["Our DFT code, r²SCAN DFPT Γ-point phonons, permittivity and Born charges with their ground state (36 atoms, 24 k-points): 41 min on 16 vCPUs (Intel Xeon).", "Our DFT code, r²SCAN single point with band energies, 3 runs (36 atoms, 24 k-points): from 19 s (bands at 22 k-points) to 36 s (bands at 105 k-points) on 16 vCPUs (Intel Xeon), summing to 75 s.", "Together these used 11 vCPU-hours."]}}